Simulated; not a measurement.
{"material": "amorphous SiO₂/largely crystalline HfO₂ with an oxide layer of 75% Li and 25% Eu", "family": "dipole layers between amorphous silica and largely crystalline hafnia", "design": {"dopant": "Li", "codopant": "Eu", "share": 25}, "added_cations_1e14_per_cm2": {"Eu": 1.81, "Li": 5.44}, "method": "Learned potentials made this structure. NEP89 quenched the two films, and PET-MAD relaxed them, and then, with every mass set to 25 u, melted the middle of the stack at 5000 K, held it at 3200 K for 4.5 ps, cooled it to 1400 K in 9 ps and then to 100 K, and relaxed it. r²SCAN in VASP at 420 eV (PAW, Γ point, dipole correction) then relaxed it for up to 12 steps, towards 0.12 eV/Å. Atoms tagged 0 stayed where the potentials put them, and those tagged 2 moved as one body. A threshold shift is the vacuum step of a blank, which is the same stack with a layer of HfO₂, less this stack's. The learned potential is poor for open 4f shells, so it melted Y in place of Eu, and only the DFT relaxation tells the two apart. There Eu is trivalent, with its 4f electrons held in the core, so their levels are left out of the gap. Our DFT code has no PAW file of Eu, Gd or Yb with 4f in the core, so VASP calculated these cells. The undoped ones are our DFT code's.", "check_against_measurements": "This method missed its check: for six elements, differences between mean shifts were 0.32 V off, where 0.25 was allowed and predicting no change gives 0.44. That supports a large change's direction, and not its size. The other quantities are unchecked. No measured shift was compared for Eu. No measured shift was compared for Li.", "limits": "There is no silicon channel, gate metal or fixed charge, and the layer was put at the interface by hand. The potentials have no explicit long-range electrostatics. PET-MAD's energies favour large dipoles more than r²SCAN's do, so it probably exaggerates differences between layers. The slab's free faces can set its gap. The melt's height is fixed by an assumed volume for each oxide, which the added thickness mostly repeats.", "note": "This is one small glass. Its step scatters from glass to glass by 0.6 to 1.2 V, depending on the layer, so only the mean of many is a prediction. A state's shares are of its weight inside VASP's PAW spheres, and another division would give other shares.", "zero_of_the_shifts": "The blank only adds HfO₂ to HfO₂, which should shift nothing, yet its vacuum step lies 0.26 ± 0.05 V from that of the stack with no layer, for an unknown cause. So the zero of these shifts is unsure by about that much, and those from the blank were mostly more negative than the measured ones.", "threshold_shift_of_all_cells_V": {"mean": -0.708, "standard_error": 0.075, "cells": 128, "mean_from_the_stack_with_no_layer": -0.443}, "r2SCAN": {"vacuum_step_hafnia_less_silica_eV": -1.443, "slab_gap_eV": 3.969, "highest_filled_state_shares": {"O": 0.95, "Si": 0.0, "Hf": 0.02, "Li": 0.01, "Eu": 0.02}, "lowest_empty_state_shares": {"O": 0.15, "Si": 0.0, "Hf": 0.85, "Li": 0.0, "Eu": 0.0}, "threshold_shift_V": 0.153, "largest_force_left_eV_per_angstrom": 0.063, "dopants": {"Eu": {"effective_coordination_number": 4.68, "oxygen_bond_angstrom": 2.248, "share_of_its_oxygens_on_Si": 0.4, "share_of_its_oxygens_on_Hf": 0.6}, "Li": {"effective_coordination_number": 3.17, "oxygen_bond_angstrom": 1.936, "share_of_its_oxygens_on_Si": 0.71, "share_of_its_oxygens_on_Hf": 0.47}}, "Si_O_Si_bridges": 42, "oxygens_on_one_Si": 12, "O_O_bonds": 0}, "structure_from_the_learned_potentials": {"cell_angstrom": [10.5, 10.5, 28.0], "elements": "O O O Si O Si Si Si Si O O O Si O O Si O O Si O Si O O Si O Si O Si O Si O O O O O Si O O Si O Si O O O O O O Si O O O O O O O Si O Si Si Si Si O Si O O O O O Si O O O O Hf O Hf Hf O O O O O O O O O Hf Hf O O O Hf O Hf O O O O Hf O Hf O O O Hf O Hf Hf O O O O Hf Hf Hf O Hf Hf O Hf O O O Hf Hf Hf O O O Hf O Hf O O O O O O O O Hf O O O Li Li O O Eu Eu Li Li O Li Li O O O", "tags": "10100111100101111100001100001000111111010101001000010001111010110101010022122122122221112121112222212211211121221221111211112212122111212111122211111111111111", "positions_angstrom": [[2.914, 5.278, 10.28], [8.64, 5.703, 7.647], [2.208, 9.837, 9.31], [5.654, 4.928, 6.837], [6.681, 10.021, 8.947], [6.22, 1.068, 9.269], [0.684, 2.501, 11.052], [3.52, 6.481, 11.157], [1.642, 4.817, 9.378], [6.353, 4.644, 8.284], [8.553, 8.902, 7.529], [1.633, 2.175, 12.336], [1.719, 0.686, 8.628], [7.5, 3.518, 12.453], [8.354, 4.363, 10.05], [10.373, 8.092, 14.042], [5.077, 0.895, 10.432], [0.626, 9.538, 14.242], [2.967, 1.622, 6.059], [2.766, 3.223, 5.748], [8.082, 9.222, 9.026], [2.188, 3.916, 8.117], [7.255, 7.867, 9.765], [2.947, 1.694, 13.264], [8.873, 7.211, 5.5], [7.969, 4.474, 8.494], [9.904, 9.843, 5.488], [2.728, 4.519, 6.702], [2.283, 1.02, 14.612], [0.227, 0.651, 6.029], [0.451, 7.987, 6.87], [4.494, 1.259, 5.566], [5.079, 6.638, 10.732], [9.202, 9.714, 9.984], [9.593, 2.338, 11.411], [3.071, 8.51, 9.289], [1.23, 1.578, 9.857], [5.548, 9.02, 11.557], [8.563, 2.838, 6.106], [3.736, 0.339, 12.591], [8.208, 5.837, 6.076], [7.301, 2.022, 10.067], [2.876, 1.287, 7.653], [6.517, 0.424, 12.837], [8.455, 3.114, 7.72], [5.592, 3.574, 5.972], [3.393, 6.326, 12.756], [9.53, 8.482, 6.316], [0.432, 0.506, 7.645], [6.58, 5.996, 6.029], [1.726, 0.815, 5.367], [2.701, 7.825, 10.724], [4.114, 5.325, 6.963], [0.811, 6.047, 8.656], [7.326, 1.817, 5.691], [5.712, 8.052, 10.204], [2.92, 5.338, 14.982], [5.246, 0.169, 11.907], [2.537, 6.648, 14.157], [1.43, 6.865, 7.404], [7.255, 4.802, 13.584], [1.761, 5.754, 6.253], [8.158, 3.052, 11.016], [0.747, 4.007, 10.435], [8.563, 4.352, 5.42], [4.657, 8.662, 9.145], [5.712, 1.647, 7.804], [3.057, 8.022, 14.91], [5.797, 2.002, 6.234], [9.501, 7.741, 15.353], [2.737, 7.598, 8.034], [9.898, 2.016, 5.725], [8.237, 2.973, 20.82], [9.711, 9.972, 22.204], [1.552, 10.056, 16.88], [9.713, 2.972, 22.204], [1.874, 8.222, 21.101], [6.95, 4.646, 18.889], [0.507, 4.72, 22.572], [2.987, 6.472, 20.817], [6.922, 1.294, 18.947], [5.708, 6.474, 20.623], [8.566, 1.223, 22.633], [3.315, 4.722, 22.631], [8.235, 6.475, 20.821], [3.97, 2.842, 16.844], [5.496, 2.988, 18.438], [2.776, 8.26, 16.943], [0.506, 8.222, 22.575], [7.246, 6.249, 12.896], [5.707, 9.972, 20.623], [5.696, 10.129, 18.513], [4.178, 6.933, 17.402], [0.269, 6.58, 18.478], [0.46, 2.971, 20.616], [5.755, 1.222, 22.58], [2.989, 2.972, 20.816], [8.566, 8.224, 22.633], [4.461, 2.971, 22.207], [4.099, 9.838, 17.259], [7.124, 1.223, 21.108], [3.314, 1.223, 22.63], [6.959, 6.44, 16.858], [9.055, 1.49, 15.172], [7.126, 4.723, 21.107], [6.724, 2.841, 16.772], [5.749, 6.325, 18.517], [0.182, 9.859, 18.484], [0.458, 9.971, 20.618], [4.44, 4.708, 18.633], [0.458, 6.472, 20.618], [8.567, 4.725, 22.632], [8.041, 8.312, 16.566], [7.122, 8.223, 21.11], [1.876, 4.72, 21.101], [4.4, 1.277, 18.805], [2.969, 1.151, 17.352], [0.351, 0.656, 15.404], [9.182, 3.138, 17.443], [4.458, 9.972, 22.208], [1.693, 8.329, 18.924], [8.41, 4.613, 14.743], [1.355, 4.629, 18.821], [7.994, 4.602, 16.668], [1.875, 1.222, 21.1], [9.711, 6.472, 22.204], [9.523, 8.22, 18.436], [5.756, 4.721, 22.577], [1.19, 2.234, 16.748], [4.459, 6.471, 22.207], [5.71, 2.971, 20.622], [8.244, 1.294, 17.145], [9.405, 5.643, 17.562], [9.614, 1.088, 18.742], [3.313, 8.222, 22.629], [6.526, 8.241, 18.91], [0.506, 1.223, 22.572], [7.007, 10.122, 17.002], [9.543, 10.114, 16.715], [1.712, 1.211, 18.989], [0.306, 2.786, 18.5], [2.986, 9.972, 20.817], [8.235, 9.973, 20.82], [5.754, 8.222, 22.582], [5.925, 6.606, 15.157], [2.599, 9.662, 13.956], [1.507, 6.678, 16.929], [6.855, 8.332, 15.007], [2.893, 4.869, 17.087], [7.344, 8.38, 12.961], [5.126, 3.031, 15.139], [7.767, 1.624, 13.651], [4.003, 2.802, 13.574], [4.158, 4.596, 13.66], [10.233, 8.993, 11.177], [1.0, 6.939, 13.748], [9.476, 8.323, 12.729], [5.885, 4.672, 14.46]]}, "structure_after_r2SCAN": {"cell_angstrom": [10.5, 10.5, 28.0], "elements": "O O O Si O Si Si Si Si O O O Si O O Si O O Si O Si O O Si O Si O Si O Si O O O O O Si O O Si O Si O O O O O O Si O O O O O O O Si O Si Si Si Si O Si O O O O O Si O O O O Hf O Hf Hf O O O O O O O O O Hf Hf O O O Hf O Hf O O O O Hf O Hf O O O Hf O Hf Hf O O O O Hf Hf Hf O Hf Hf O Hf O O O Hf Hf Hf O O O Hf O Hf O O O O O O O O Hf O O O Li Li O O Eu Eu Li Li O Li Li O O O", "tags": "10100111100101111100001100001000111111010101001000010001111010110101010022122122122221112121112222212211211121221221111211112212122111212111122211111111111111", "positions_angstrom": [[2.983, 5.266, 10.158], [8.64, 5.703, 7.647], [2.136, 9.812, 9.321], [5.654, 4.928, 6.837], [6.681, 10.021, 8.947], [6.224, 1.065, 9.239], [0.742, 2.471, 11.072], [3.66, 6.447, 10.979], [1.648, 4.808, 9.374], [6.353, 4.644, 8.284], [8.553, 8.902, 7.529], [1.627, 2.002, 12.372], [1.719, 0.686, 8.628], [7.47, 3.305, 12.329], [8.396, 4.322, 10.033], [10.527, 7.861, 13.614], [5.091, 0.914, 10.396], [0.748, 9.336, 13.814], [2.967, 1.622, 6.059], [2.766, 3.223, 5.748], [8.082, 9.222, 9.026], [2.188, 3.916, 8.117], [7.292, 7.849, 9.664], [3.023, 1.491, 13.164], [8.873, 7.211, 5.5], [7.969, 4.474, 8.494], [9.904, 9.843, 5.488], [2.728, 4.519, 6.702], [2.494, 0.741, 14.538], [0.227, 0.651, 6.029], [0.451, 7.987, 6.87], [4.494, 1.259, 5.566], [5.161, 6.639, 10.423], [9.166, 9.754, 10.004], [9.647, 2.287, 11.353], [3.077, 8.539, 9.255], [1.302, 1.607, 9.849], [5.58, 8.976, 11.398], [8.563, 2.838, 6.106], [3.739, 0.148, 12.425], [8.208, 5.837, 6.076], [7.377, 1.951, 9.97], [2.876, 1.287, 7.653], [6.534, 0.35, 12.753], [8.455, 3.114, 7.72], [5.592, 3.574, 5.972], [3.681, 6.207, 12.56], [9.53, 8.482, 6.316], [0.432, 0.506, 7.645], [6.58, 5.996, 6.029], [1.726, 0.815, 5.367], [2.808, 7.816, 10.692], [4.114, 5.325, 6.963], [0.811, 6.047, 8.656], [7.326, 1.817, 5.691], [5.73, 8.106, 9.999], [2.979, 5.056, 14.605], [5.284, 0.094, 11.816], [2.669, 6.422, 13.86], [1.43, 6.865, 7.404], [7.326, 4.601, 13.407], [1.761, 5.754, 6.253], [8.214, 2.961, 10.922], [0.843, 4.001, 10.513], [8.563, 4.352, 5.42], [4.641, 8.766, 9.004], [5.712, 1.647, 7.804], [3.146, 7.778, 14.644], [5.797, 2.002, 6.234], [9.591, 7.537, 14.891], [2.737, 7.598, 8.034], [9.898, 2.016, 5.725], [8.273, 2.632, 20.416], [9.746, 9.631, 21.8], [1.613, 9.716, 16.514], [9.748, 2.631, 21.801], [1.909, 7.881, 20.697], [7.006, 4.315, 18.486], [0.542, 4.379, 22.168], [3.022, 6.131, 20.413], [6.969, 0.966, 18.57], [5.743, 6.133, 20.219], [8.601, 0.882, 22.229], [3.35, 4.381, 22.227], [8.271, 6.134, 20.417], [4.069, 2.479, 16.471], [5.548, 2.631, 18.051], [2.843, 7.939, 16.65], [0.542, 7.882, 22.171], [7.286, 5.997, 12.635], [5.742, 9.631, 20.22], [5.764, 9.794, 18.127], [4.249, 6.612, 17.045], [0.329, 6.257, 18.089], [0.496, 2.63, 20.213], [5.79, 0.881, 22.176], [3.024, 2.631, 20.412], [8.602, 7.883, 22.229], [4.496, 2.63, 21.803], [4.172, 9.5, 16.894], [7.159, 0.882, 20.704], [3.349, 0.882, 22.226], [7.069, 6.176, 16.532], [9.15, 1.229, 14.842], [7.161, 4.382, 20.703], [6.79, 2.485, 16.393], [5.812, 6.008, 18.132], [0.255, 9.548, 18.098], [0.493, 9.63, 20.214], [4.529, 4.367, 18.239], [0.494, 6.132, 20.214], [8.602, 4.384, 22.228], [8.159, 8.011, 16.181], [7.157, 7.882, 20.706], [1.911, 4.379, 20.697], [4.461, 0.929, 18.401], [3.04, 0.808, 16.932], [0.426, 0.373, 15.063], [9.205, 2.827, 17.14], [4.493, 9.631, 21.804], [1.751, 8.003, 18.557], [8.54, 4.389, 14.482], [1.38, 4.301, 18.462], [8.028, 4.293, 16.374], [1.91, 0.882, 20.697], [9.747, 6.132, 21.8], [9.607, 7.906, 18.004], [5.791, 4.38, 22.173], [1.239, 1.946, 16.401], [4.494, 6.13, 21.803], [5.745, 2.63, 20.219], [8.311, 0.982, 16.78], [9.473, 5.323, 17.194], [9.674, 0.75, 18.361], [3.349, 7.881, 22.225], [6.563, 7.912, 18.565], [0.541, 0.882, 22.168], [7.132, 9.778, 16.683], [9.642, 9.833, 16.321], [1.765, 0.87, 18.594], [0.347, 2.453, 18.132], [3.021, 9.631, 20.413], [8.27, 9.632, 20.416], [5.789, 7.881, 22.178], [5.95, 6.422, 14.9], [2.753, 9.414, 13.682], [1.554, 6.382, 16.551], [6.93, 8.072, 14.684], [2.925, 4.481, 16.701], [7.508, 8.144, 12.614], [5.302, 2.724, 14.877], [7.868, 1.494, 13.408], [4.114, 2.588, 13.365], [4.318, 4.382, 13.397], [10.452, 8.945, 10.882], [1.162, 6.71, 13.367], [9.669, 8.014, 12.271], [5.993, 4.477, 14.346]]}, "run_times": ["melt and quench of 2 cells with the learned potential PET-MAD, 64 runs (158 atoms): 2,385 to 8,023 s each on 4 vCPUs (AMD EPYC, Intel Xeon).", "r²SCAN relaxation in VASP, 128 runs (158 atoms): 841 to 3,343 s each on 16 vCPUs (AMD EPYC, Intel Xeon).", "HSE06 single point in VASP, 4 runs (158 atoms): 1,158 to 1,667 s each on 16 vCPUs (AMD EPYC, Intel Xeon)."]}